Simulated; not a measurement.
{"formula": "Na4LiIO6", "space_group": "C2/m", "property": "Bader charges", "method": {"name": "r²SCAN, with Bader's analysis of the density", "program": "our DFT code", "known_error": "In our tests on over 100 crystals, our DFT code's and VASP's mean charges of an element differed by 0.01 e in the median, and by about 0.3 e at most, in perchlorates, where our DFT code's match a calculation with all the electrons."}, "notes": ["A Bader charge is not an oxidation state: in a salt it's usually smaller, and in an alloy it also counts how the atoms share the space.", "Our own script averages the atoms' charges, and gives any maximum of the density on a bond between two like atoms of a non-metal or metalloid to those atoms.", "The values leave out spin–orbit coupling.", "The remaining notes are on the crystal's structure and ground state.", "The gap in r²SCAN is typically 20 to 30% too narrow, by our tests."], "structure": {"cell": {"a": 5.749, "b": 9.649, "c": 5.657, "beta": 116.82}, "sites": [["Na", "4g", 0, 0.3236, 0], ["Na", "4h", 0, 0.1658, 0.5], ["Li", "2a", 0, 0, 0], ["I", "2d", 0, 0.5, 0.5], ["O", "4i", 0.3099, 0, 0.6949], ["O", "8j", 0.2296, 0.3631, 0.7334]], "relaxed_in": "r²SCAN", "starting_structure": "a calculated one, made by putting other elements into a structure from the Materials Project or the Crystallography Open Database and relaxing it with the learned potential PET-OMat"}, "values": {"mean_charges_e": {"Na": 0.87, "Li": 0.91, "I": 3.57, "O": -1.33}, "mean_basin_volumes_Å3": {"Na": 7.9, "Li": 3.5, "I": 8.6, "O": 16.0}}, "ground_state": {"method": "r²SCAN", "program": "our DFT code", "energy_above_hull_meV_per_atom": 5, "magnetic_order": "none"}, "run_times": {"this_property": ["Our DFT code, r²SCAN single point with Bader charges (12 atoms, 256 k-points): 23 s on 4 vCPUs (Intel Xeon)."]}}